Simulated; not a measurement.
{"formula": "AgSbS2", "space_group": "C2/c", "property": "point defect", "of": {"defect": "Ag vacancy", "site": ["Ag", "4e", 0, 0.4918, 0.25]}, "method": {"name": "r²SCAN supercell at one k-point, searched from several starting structures in PBEsol, corrected for its size, and set against HSE06's band edges", "program": "VASP 6.6.1, with our DFT code for the band edges and the permittivity, and pydefect 0.10.1 for the correction", "known_error": "This sort of defect wasn't checked systematically, but donors' levels deeper than 0.1 eV were 0.4 eV from measured ones on average, and anion vacancies' 0.6 eV; formation energies were 0.5 eV off for Schottky and Frenkel pairs, nearly all in halides, and a like calculation of neutral oxygen vacancies was 0.8 eV off."}, "notes": ["Charges from +1 to −1 were calculated, in a supercell of 80 atoms whose images lie 12.8 Å apart. There, at one mean-value k-point, away from Γ, VASP relaxed nine defect structures with PBEsol, and then, with r²SCAN, the best at each charge that the defect held. A relaxation stops, often at its first step in the second functional, once it is predicted to gain under 4 meV more in the first or 8 meV in the second, and that gain is counted. One that runs out of steps may have up to 50 meV left. The size correction (after Kumagai and Oba) uses a static permittivity of 11 to 21 by axis. Of two sites it is on the one that is lowest at a charge of −1, by 0.01 eV in PBEsol. Its other charges were started only there, and on another site its levels may differ.", "The remaining notes are on the crystal's structure and ground state.", "r²SCAN puts Cu's and Ag's filled d levels too high, so such a compound's gap is typically 0.6 to 1.1 eV too narrow, and can close."], "caution": "Some of these results are doubtful; see the notes after them.", "values": {"host_band_gap_eV": 2.12, "stable_charges": [1, -1], "transition_levels": [{"charges": "+1/-1", "above_valence_band_eV": 0.19, "below_conduction_band_eV": 1.93}], "formation_energy_with_fermi_level_at_valence_band_top_eV": {"+1": 0.85, "-1": 1.22}, "formation_energy_with_fermi_level_in_mid_gap_eV": 0.16, "growth_for_these_energies": {"favours_the_defect": "most", "chemical_potentials_from_elements_at_0_K_eV": {"Ag": -0.29}, "in_equilibrium_with": ["elemental S", "solid Sb₂S₃ from the Materials Project"]}, "opposite_growth": {"chemical_potentials_from_elements_at_0_K_eV": {"Ag": 0.0}, "in_equilibrium_with": ["elemental Ag"], "adds_to_formation_energy_eV": 0.3}}, "structure": {"cell": {"a": 12.796, "b": 4.627, "c": 13.274, "beta": 98.65}, "sites": [["Ag", "4a", 0, 0, 0], ["Ag", "4e", 0, 0.4918, 0.25], ["Sb", "8f", 0.2451, 0.0244, 0.8722], ["S", "8f", 0.1087, 0.3075, 0.4142], ["S", "8f", 0.1439, 0.1522, 0.699]], "relaxed_in": "r²SCAN", "starting_structure": "a measured one from the Crystallography Open Database"}, "ground_state": {"method": "r²SCAN", "program": "our DFT code", "energy_above_hull_meV_per_atom": 0, "magnetic_order": "none"}, "notes_on_the_results": {"notes": ["Aligned by the mean electrostatic potential, HSE06's valence-band top lies 0.39 eV below r²SCAN's, and its conduction-band bottom 0.14 eV above r²SCAN's, whose gap is 1.59 eV with the supercell's settings. These values leave out spin–orbit coupling, which narrows the ground state's gap by 0.03 eV. Unless it is said below, a deep level stays put while those edges move, so its depth changes by that edge's shift.", "The level (+1/−1) takes more than one electron at once (negative U), and there the charge 0 lies 0.11 eV higher by a hydrogen-like estimate.", "At a charge of −1, its 4 nearest S (at first 2.55 to 2.63 Å away) move by up to 0.2 Å outwards. At a charge of +1, one S atom nearby moves 1.4 Å towards the site, and then has 1 S at 2.08 Å.", "With the Fermi level less than 0.90 eV below the conduction-band bottom its energy is below zero, so it would form until it had pushed the Fermi level back.", "The level (+1/−1) lies inside r²SCAN's own valence band, and would leave the gap if it moved with that edge to HSE06's. Only the nearest neighbours are listed, so longer bonds may be left out.", "The remaining notes are on the crystal's structure and ground state.", "Learned potentials relaxed some other structures of this formula and put them higher, and DFT didn't calculate them, so one may still be lower."]}, "run_times": {"this_property": ["Our DFT code, r²SCAN single point (16 atoms, 30 k-points): 12 s on 4 vCPUs (AMD EPYC).", "Our DFT code, HSE06 single point with band energies (16 atoms, 30 k-points, bands at 4 k-points): 2.3 min on 16 vCPUs (AMD EPYC).", "Our DFT code, r²SCAN single point with band energies (16 atoms, 60 k-points, bands at 4 k-points): 20 s on 4 vCPUs (AMD EPYC).", "Our DFT code, r²SCAN DFPT Γ-point phonons, permittivity and Born charges with their ground state (16 atoms, 40 k-points, further k-points of its own for the field's response): 3.3 min on 16 vCPUs (AMD EPYC).", "pydefect, finite-size charge corrections, 8 runs: 2 to 4 s each on 4 vCPUs, summing to 22 s.", "Its runs, timed or not, include those on the perfect crystal, and any on an element, but not those behind its hull of competing phases."]}}